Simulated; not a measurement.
{"formula": "SrLaAgTe3", "space_group": "Cmcm", "property": "surface energy and band edges", "of": {"face": "(0 0 1)", "termination": "half a plane of SrAgTe, with Te at 2.16 Å beneath it as cut"}, "method": {"name": "r²SCAN+rVV10 on a slab, with HSE06 for the band edges that are marked so", "program": "dft", "known_error": "In our tests on ten faces, ionisation energies were on average 0.4 eV off in HSE06 and 0.8 in r²SCAN, and up to 1.1 and 1.7 too low (MgO), and seven faces' affinities 0.3 and 0.4 eV off on average, and up to 0.9 and 1.2; the surface energy is untested."}, "notes": ["The band edges are the crystal's own, and leave out the face's states in the gap.", "The cut leaves half of one plane on each side, and a face that ends in a whole plane can have very different values.", "The cut breaks 6.0 Sr–Te (3.42 Å), 3.0 Ag–Te (2.80 Å) and 3.0 La–Te (3.23 Å) bonds per nm², besides 6.0 Ag–La (3.73 Å) and 3.0 Sr–Te (4.08 Å) contacts, for the two new faces together.", "The slab is bare and stoichiometric. A learned potential (PET-OMat) chose its cut and starting positions, from which r²SCAN+rVV10 relaxed it, with its middle held. A reconstruction may have been missed.", "The remaining notes are on the crystal's structure and ground state.", "r²SCAN+rVV10 puts Cu's and Ag's filled d levels too high, so such a compound's gap is typically 0.6 to 1.1 eV too narrow, and can close.", "With spin–orbit coupling a gap in r²SCAN+rVV10 is usually too narrow, so it needn't be nearer the real one than the gap without."], "values": {"surface_energy_J_per_m2": 0.57, "ionisation_energy_eV": 5.13, "electron_affinity_eV": 3.82, "ionisation_energy_hse06_eV": 5.29, "electron_affinity_hse06_eV": 3.74, "gap_at_face_eV": 1.03, "filled_surface_states_above_valence_top_eV": 0.27, "tensile_surface_stress_averaged_over_directions_N_per_m": -0.1, "outer_atoms_move_out_from_slab_middle_A": {"Sr": -0.79, "Te": 0.22, "Ag": -0.35}}, "structure": {"cell": {"a": 4.508, "b": 14.776, "c": 11.766}, "sites": [["Ag", "4c", 0, 0.4744, 0.25], ["Sr", "4c", 0, 0.7579, 0.25], ["La", "4a", 0, 0, 0], ["Te", "4c", 0, 0.0909, 0.25], ["Te", "8f", 0, 0.3536, 0.0668]], "relaxed_in": "r²SCAN+rVV10", "starting_structure": "a calculated one from the Alexandria database", "slab": {"atoms": 48, "thickness_A": 23.5, "surface_cell": {"a": 4.51, "b": 14.78, "gamma": 90.0}}}, "ground_state": {"method": "r²SCAN+rVV10", "program": "dft", "energy_above_hull_meV_per_atom": 15, "magnetic_order": "none"}, "notes_on_the_results": {"notes": ["The values leave out spin–orbit coupling, which takes the crystal's gap from 1.30 to 1.12 eV, and can move both band edges."]}, "run_times": {"this_property": ["The learned potential PET-OMat, first guess at the structure, which DFT may not use (12 atoms): 15 s on 4 vCPUs (AMD EPYC).", "The learned potential PET-OMat, screening and relaxations of candidate slabs, 3 runs (at most 128 atoms): from 33 s (1 face) to 5.1 min (15 faces) on 16 vCPUs (Intel Xeon), summing to 6.8 min.", "r²SCAN+rVV10 relaxation in a fixed cell, 6 runs (cell with vacuum): from 35 s (24 atoms, 8 k-points, 4 steps) to 2.4 min (48 atoms, 8 k-points, 5 steps) on 16 vCPUs (Intel Xeon), summing to 7.3 min.", "r²SCAN+rVV10 single point, 7 runs: from 27 s (12 atoms, 40 k-points) to 1.7 min (24 atoms, 10 k-points, cell with vacuum) on 4 vCPUs (Intel Xeon), summing to 6.9 min.", "r²SCAN+rVV10 single point, 6 runs: from 15 s (24 atoms, 30 k-points) to 1.8 min (60 atoms, 14 k-points, cell with vacuum) on 16 vCPUs (Intel Xeon), summing to 5.2 min.", "r²SCAN+rVV10 single point with band energies, 3 runs (cell with vacuum): from 66 s (36 atoms, 10 k-points, bands at 18 k-points) to 4.0 min (60 atoms, 14 k-points, bands at 13 k-points) on 16 vCPUs (Intel Xeon), summing to 7.7 min.", "r²SCAN+rVV10 single point with band energies, 2 runs (12 atoms, bands at 1 k-point): 20 s (24 k-points) and 26 s (48 k-points) on 4 vCPUs (Intel Xeon).", "HSE06 single point with band energies (12 atoms, 48 k-points, bands at 1 k-point): 29 s on 32 vCPUs (AMD EPYC).", "HSE06 single point, 3 runs (cell with vacuum): from 76 s (24 atoms, 3 k-points) to 3.6 min (36 atoms, 4 k-points) on 16 vCPUs (Intel Xeon), summing to 7.1 min.", "Together these used 9.9 vCPU-hours.", "These runs were for 3 cuts of its faces together."]}}